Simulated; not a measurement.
{"formula": "MnSiO3", "space_group": "Cmme", "property": "the elastic constants, and the bulk, shear and Young's moduli", "method": {"name": "small strains, starting from the crystal as relaxed in RPBE", "program": "our DFT code", "run_in": "RPBE", "as_run": ["Our DFT code strained the relaxed crystal, in RPBE."], "by_quantity": ["bulk modulus: RPBE, Hill's mean"], "in_general": "The cell is strained slightly along each independent direction, its atoms are relaxed, and the elastic constants are read from the stresses, in the ground state's own method and magnetic order. The moduli are Hill's means for a dense polycrystal at 0 K. They say how a perfect crystal gives at first, and nothing of when it yields or breaks. Our DFT code, VASP or ABINIT gives the forces and stresses, and our own scripts fit the constants to them. Outside our DFT code they also relax the atoms, and they correct VASP's stress for its cutoff."}, "notes": ["Our DFT code strained the relaxed crystal, in RPBE."], "values": {"bulk_modulus_in_GPa": 112, "shear_modulus_in_GPa": 25, "Young's_modulus_in_GPa": 71}, "structure": {"cell": {"a": 5.487, "b": 9.822, "c": 5.739}, "sites": [["Mn", "4a", 0.25, 0, 0], ["Si", "4g", 0, 0.25, 0.3411], ["O", "4f", 0.25, 0.25, 0.5], ["O", "8m", 0, 0.1118, 0.1799]], "relaxed_in": "RPBE", "starting_structure": "a measured one from the Crystallography Open Database"}, "notes_on_the_results": {"notes": ["Elastic constants in GPa (atoms relaxed under strains of about 1%, x along a and y in the plane of a and b, averaged over magnetic domains): C₁₁ = 219, C₁₂ = 88.3, C₁₃ = 104, C₂₂ = 122, C₂₃ = 96.9, C₃₃ = 124, C₄₄ = 34.2, C₅₅ = 32.8, C₆₆ = 16.2.", "A polycrystal, by Hill's mean: bulk modulus 112 GPa, shear modulus 25.4 GPa, Young's modulus 70.7 GPa, Poisson's ratio 0.40."]}, "run_times": {"this_calculation": ["Our DFT code, RPBE relaxation in a fixed cell for the elastic constants, 9 runs (40 atoms, 36 k-points, spin-polarised): from 45 s (1 step) to 4.8 min (5 steps) on 16 vCPUs, summing to 16 min."]}}